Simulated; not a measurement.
{"formula": "Nb2O5", "space_group": "C2/c", "property": "a dopant's or impurity's charge states, levels and formation energy", "of": {"defect": "B on O's site", "site": ["O", "8f", 0.1099, 0.4453, 0.9734]}, "series": ["Guests on O's site in Nb2O5 (C2/c)", "B on O's site in different crystals"], "results": {"r²SCAN": {"method": {"name": "r²SCAN supercell at one k-point, searched from several starting structures in PBEsol, corrected for its size, and set against HSE06's band edges, with the energies of the states that are stable or nearly so from a larger supercell of 168 atoms", "program": "VASP 6.6.1 for the supercells and the alignment of the band edges, and our DFT code for the host's permittivities, gap in HSE06 and competing phases, with our own scripts for the search, the relaxations and the size correction", "known_error": "As it's run here, against 16 measured levels of s and p elements on a site (12 in Si or Ge), this method was 0.09 eV off on average, or 7% of the gap (34% at worst), where guessing mid-gap is 31% off. That passed our mark. It gave no value for 2 more. The tests of the method as it's run here weren't blind: the calculation, and our rules for which values count, were refined after results on those cases had been seen, though nothing was fitted to them. Formation energies were checked only for 8 interstitial 3d metals in Si, and were 0.43 eV (16%) from measured ones on average, and mostly too low.", "formation_energies": "They are VASP's, all raised by 0.23 eV, which is our DFT code's difference from it on single points at a charge of +5, each with its own elements. That is because VASP's PAW files here are lighter."}, "values": {"host_band_gap_in_HSE06_eV": 4.06, "stable_charges": [5, 4, 3], "further_charges_may_be_stable": true, "transition_levels": [{"charges": "+5/+4", "above_valence_band_eV": 3.24, "below_conduction_band_eV": 0.82}, {"charges": "+4/+3", "above_valence_band_eV": null, "below_conduction_band_eV": null}], "formation_energy_with_fermi_level_at_valence_band_top_eV": {"+5": -13.94, "+4": -10.7, "+3": null}, "formation_energy_with_fermi_level_in_mid_gap_eV": -3.78, "growth_for_these_energies": {"favours_the_defect": "most", "chemical_potentials_from_elements_at_0_K_eV": {"B": -1.87, "O": -3.19}, "in_equilibrium_with": ["solid NbBO₄ from the Materials Project", "solid Nb₁₂O₂₉ from the Materials Project"]}, "unpaired_electrons": {"+5": 0, "+4": 1}, "capture_of_a_carrier": {"charge_before": 4, "captures": "hole", "zero_phonon_line_eV": 3.24, "relaxation_energy_eV": 0.55, "mean_phonon_energy_meV": 88, "huang_rhys_factor": 6.3, "classical_barrier_to_nonradiative_capture_eV": 3.25, "emission_peak_if_radiative_eV": 2.68, "emission_width_at_300_K_eV": 0.54}}, "bader_charges": {"method": "Bader's partition of r²SCAN's density in our DFT code, on VASP's structures and spins, in units of e. They are usually much smaller than formal charges.", "by_the_cell's_charge": {"+5": {"guest": 2.44, "atom_that_it_replaces": -1.08, "nearest_neighbours": [{"element": "O", "count": 3, "mean_charge": -1.47, "in_the_perfect_crystal": -1.09}]}, "+4": {"guest": 2.43, "atom_that_it_replaces": -1.08, "nearest_neighbours": [{"element": "O", "count": 3, "mean_charge": -1.47, "in_the_perfect_crystal": -1.09}]}}}, "second_code": {"method": "Our DFT code repeated the stable states in r²SCAN as single points on VASP's structures and spins, with its own PAW files and its own energies of the elements. It then searched each for a lower electronic state, with the spin free and the atoms held. The structures, the band edges, any change in a larger supercell and any hydrogen-like estimate are taken from the first calculation, so those aren't checked.", "levels_above_valence_band": {"(+5/+4)": {"VASP_eV": 3.24, "dft_eV": 3.33, "difference_as_percent_of_the_gap": 2.3}}, "formation_energy_from_the_elements_in_mid_gap": {"VASP_eV": -2.7, "dft_eV": -2.46, "difference_as_percent": 8.6}, "search_by_charge": {"+5": "It found no state more than 0.05 eV lower.", "+4": "It found no state more than 0.05 eV lower."}}, "g0w0": {"method": "Our DFT code ran G₀W₀ from r²SCAN, without spin–orbit coupling, on the host's own cell, with a k-mesh of 3×3×3, and on the defect's closed shells, with the supercell's 70 sites and one k-point. A closed shell's quasiparticle gives the level with the atoms held, and our own code corrects that for the cell's size, taking its charge as a point. VASP's energy of the relaxation that follows is added where an electron leaves, and subtracted where one arrives. A level that takes several electrons at once is the mean of its steps. These levels weren't converged in the cell's size or checked against measurements, and a d or f level can depend strongly on the functional from which G₀W₀ starts.", "host's_gap_eV": 4.08, "levels": {"(+5/+4)": {"r²SCAN's_level_as_percent_of_HSE06's_gap": 80, "G₀W₀'s_level_above_its_valence_band_eV": 3.22, "as_percent_of_its_gap": 79, "steps": [{"from_charge": 5, "to_charge": 4, "G₀W₀'s_level_with_the_atoms_held_eV": 3.56, "r²SCAN's_relaxation_energy_eV": 0.23, "change_in_a_larger_supercell_eV": -0.1}]}}}}, "HSE06": {"method": {"name": "HSE06 supercell at one k-point, with the atoms relaxed from where r²SCAN left them after a search in PBEsol, and corrected for its size, with r²SCAN's changes of energy in a larger supercell of 168 atoms", "program": "Our DFT code, after the semilocal runs in VASP 6.6.1, with our own scripts for the search, the relaxations and the size correction", "known_error": "As it's run here, against 18 measured levels of s and p elements on a site (13 in Si or Ge), this method was 0.08 eV off on average, or 9% of the gap (36% at worst), and mostly too high, where guessing mid-gap is 32% off. That passed our mark. The tests of the method as it's run here weren't blind: the calculation, and our rules for which values count, were refined after results on those cases had been seen, though nothing was fitted to them."}, "values": {"host_band_gap_eV": 4.08, "stable_charges": null, "transition_levels": [{"charges": "+5/+4", "above_valence_band_eV": 3.26, "below_conduction_band_eV": 0.82}, {"charges": "+4/+3", "above_valence_band_eV": null, "below_conduction_band_eV": null}, {"charges": "+3/+2", "above_valence_band_eV": null, "below_conduction_band_eV": null}, {"charges": "+2/+1", "above_valence_band_eV": null, "below_conduction_band_eV": null}, {"charges": "+1/0", "above_valence_band_eV": null, "below_conduction_band_eV": null}], "capture_of_a_carrier": {"charge_before": 4, "captures": "hole", "zero_phonon_line_eV": 3.26, "relaxation_energy_eV": 0.96, "mean_phonon_energy_meV": 93, "huang_rhys_factor": 10.3, "classical_barrier_to_nonradiative_capture_eV": 1.39, "emission_peak_if_radiative_eV": 2.3, "emission_width_at_300_K_eV": 0.72}}}, "DD-RSH-CAM": {"method": {"name": "DD-RSH-CAM supercell at one k-point, with the atoms relaxed from where r²SCAN left them after a search in PBEsol, and corrected for its size, with r²SCAN's changes of energy in a larger supercell of 168 atoms", "program": "Our DFT code, after the semilocal runs in VASP 6.6.1, with our own scripts for the search, the relaxations and the size correction", "known_error": "As it's run here, against 16 measured levels of s and p elements on a site (13 in Si or Ge), this method was 0.10 eV off on average, or 10% of the gap (42% at worst), and mostly too high, where guessing mid-gap is 31% off. That passed our mark. It gave no value for 2 more. The tests of the method as it's run here weren't blind: the calculation, and our rules for which values count, were refined after results on those cases had been seen, though nothing was fitted to them."}, "values": {"host_band_gap_eV": 4.82, "stable_charges": null, "transition_levels": [{"charges": "+5/+4", "above_valence_band_eV": 3.71, "below_conduction_band_eV": 1.11}, {"charges": "+4/+1", "above_valence_band_eV": null, "below_conduction_band_eV": null}, {"charges": "+1/0", "above_valence_band_eV": null, "below_conduction_band_eV": null}], "capture_of_a_carrier": {"charge_before": 4, "captures": "hole", "zero_phonon_line_eV": 3.71, "relaxation_energy_eV": 1.09, "mean_phonon_energy_meV": 96, "huang_rhys_factor": 11.4, "classical_barrier_to_nonradiative_capture_eV": 1.58, "emission_peak_if_radiative_eV": 2.62, "emission_width_at_300_K_eV": 0.78}}}}, "agreement": "This defect has no settled list of stable charges in HSE06 or DD-RSH-CAM, so the functionals aren't compared on those, or on whether it has donor or acceptor levels. The one level that can be compared is (+5/+4): r²SCAN, HSE06 and DD-RSH-CAM put it 80%, 80% and 77% of the way up their gaps, and differ by 3% of the gap. Levels that aren't settled in r²SCAN, HSE06 and DD-RSH-CAM are left out of this comparison, and may differ more. These results aren't independent: the hybrids start from r²SCAN's structures and spins, or from each other's, and try no other charge, and r²SCAN takes HSE06's band edges.", "formation_energy_from_the_elements_in_mid_gap": {"about": "The guest comes from its element at 0 K, and any atom that it replaces returns to its own, so no compound limits their chemical potentials. The Fermi level is in the middle of HSE06's gap, and each method has its own lowest charge there. The elements have r²SCAN's structures and magnetic orders in each method, but for weak moments and moves worth under 0.05 eV, and any change that r²SCAN found in a larger supercell is added in each. Unless it's noted otherwise, the r²SCAN and rev-vdW-DF2 values are VASP's, shifted by our DFT code's difference from it on single points in r²SCAN. The HSE06 value comes from the same code and supercells as its levels, with no dispersion forces. The rev-vdW-DF2 value comes from single points in VASP on r²SCAN's structures and spins, at each charge within 0.5 eV of the lowest in r²SCAN. HSE06's and rev-vdW-DF2's formation energies haven't been checked against measurements. The shift of VASP's values is 0.23 eV upwards.", "r²SCAN": {"program": "VASP, shifted towards our DFT code", "charge": 5, "energy_eV": -2.46}, "HSE06": {"program": "our DFT code", "charge": 5, "energy_eV": -2.86, "by_charge_with_fermi_level_at_valence_band_top_eV": {"+5": -13.07, "+4": -9.81}}, "rev-vdW-DF2": {"program": "VASP, shifted towards our DFT code", "charge": 5, "energy_eV": -1.89}, "agreement": {"on_the_sign": "they agree", "spread_eV": 0.97, "spread_as_percent_of_the_mean_size": 40}}, "explaining_quantities": {"about": "These are for the first supercell, and the charges that came out stable, except those whose energy is only an estimate. Each functional relaxes from the last one's structure, and stops once it's predicted to gain under 8 meV more (16 in r²SCAN, after its first step), so distances may be a few hundredths of an Å off its own minimum, or still the last one's. One k-point can split bonds that should be equal, by as much as 6% for a soft centre in a narrow gap, and so a splitting of that size doesn't show a real distortion. A guest's move off its site may be false too. Orbitals are Kohn–Sham ones at the supercell's one k-point, which misses the band edges, and count from that functional's own valence-band top with no correction for the cell's charge, so they aren't transition levels. The nearest atoms needn't all be bonded.", "host_band_edges_on_r²SCAN's_structure_with_the_mean_potentials_aligned": {"r²SCAN": {"valence_band_top_eV": 0.0, "conduction_band_bottom_eV": 3.01}, "HSE06": {"valence_band_top_eV": -0.7, "conduction_band_bottom_eV": 3.36}}, "host_static_permittivity_in_r²SCAN_principal_values": [17.1, 30.3, 58.0], "r²SCAN": {"moments_and_shares": "within VASP's atomic spheres", "nearest_atoms_of_the_replaced_atom_Å": {"Nb": [1.82, 2.07]}, "by_charge": {"+5": {"nearest_atoms_Å": {"O": [1.35, 1.39, 1.41]}, "guest_off_its_site_Å": 1.84, "largest_move_of_a_host_atom_Å": 2.63, "the_cell's_moment_μB": 0, "highest_filled_orbital": {"eV": -0.08, "percent_on_the_guest": 0}, "lowest_empty_orbital": {"eV": 3.03, "percent_on_the_guest": 0}}, "+4": {"nearest_atoms_Å": {"O": [1.37, 1.4, 1.4]}, "guest_off_its_site_Å": 1.85, "largest_move_of_a_host_atom_Å": 2.61, "the_cell's_moment_μB": 1, "moment_on_the_guest_μB": 0.0, "highest_filled_orbital": {"eV": 2.82, "percent_on_the_guest": 0}, "lowest_empty_orbital": {"eV": 3.09, "percent_on_the_guest": 0}}}}, "HSE06": {"moments_and_shares": "Hirshfeld's and Voronoi's, in our DFT code", "nearest_atoms_of_the_replaced_atom_Å": {"Nb": [1.78, 2.07]}, "by_charge": {"+5": {"is_settled": false, "nearest_atoms_Å": {"O": [1.37, 1.39, 1.42]}, "guest_off_its_site_Å": 1.9, "largest_move_of_a_host_atom_Å": 2.61, "the_cell's_moment_μB": 0, "highest_filled_orbital": {"eV": -0.12, "percent_on_the_guest": 0}, "lowest_empty_orbital": {"eV": 4.23, "percent_on_the_guest": 0}}, "+4": {"is_settled": false, "nearest_atoms_Å": {"O": [1.36, 1.38, 1.42]}, "guest_off_its_site_Å": 1.93, "largest_move_of_a_host_atom_Å": 2.55, "the_cell's_moment_μB": 1, "moment_on_the_guest_μB": 0.01, "highest_filled_orbital": {"eV": 2.91, "percent_on_the_guest": 0}, "lowest_empty_orbital": {"eV": 4.29, "percent_on_the_guest": 0}}}}, "DD-RSH-CAM": {"moments_and_shares": "Hirshfeld's and Voronoi's, in our DFT code", "nearest_atoms_of_the_replaced_atom_Å": {"Nb": [1.77, 2.06]}, "by_charge": {"+5": {"is_settled": false, "nearest_atoms_Å": {"O": [1.36, 1.38, 1.42]}, "guest_off_its_site_Å": 1.93, "largest_move_of_a_host_atom_Å": 2.59, "the_cell's_moment_μB": 0, "highest_filled_orbital": {"eV": -0.12, "percent_on_the_guest": 0}, "lowest_empty_orbital": {"eV": 5.02, "percent_on_the_guest": 0}}, "+4": {"is_settled": false, "nearest_atoms_Å": {"O": [1.35, 1.38, 1.41]}, "guest_off_its_site_Å": 1.96, "largest_move_of_a_host_atom_Å": 2.53, "the_cell's_moment_μB": 1, "moment_on_the_guest_μB": 0.01, "highest_filled_orbital": {"eV": 2.91, "percent_on_the_guest": 0}, "lowest_empty_orbital": {"eV": 5.06, "percent_on_the_guest": 0}}, "+1": {"is_settled": false, "nearest_atoms_Å": {"O": [1.39, 1.39]}, "guest_off_its_site_Å": 1.34, "largest_move_of_a_host_atom_Å": 0.74, "the_cell's_moment_μB": 2, "moment_on_the_guest_μB": 0.02, "highest_filled_orbital": {"eV": 2.95, "percent_on_the_guest": 3}, "lowest_empty_orbital": {"eV": 5.08, "percent_on_the_guest": 0}}}}}, "structure": {"host": {"relaxed_in": "r²SCAN", "relaxed_by": "our DFT code", "cell": {"a": 12.795, "b": 4.893, "c": 5.577, "beta": 104.55}, "sites": [["Nb", "8f", 0.1403, 0.2423, 0.2512], ["O", "4e", 0, 0.1056, 0.25], ["O", "8f", 0.1099, 0.4453, 0.9734], ["O", "8f", 0.2055, 0.07, 0.6279]], "starting_structure": "a measured one from the Crystallography Open Database"}, "defect_in_r²SCAN": {"supercell_vectors_Å": [[6.397, -7.339, 0.03], [-7.823, -2.446, 5.362], [-4.971, -7.339, -5.421]], "the_16_nearest_atoms_from_the_guest_by_charge_Å": {"+5": [["O", -0.81, 0.65, -0.86], ["O", -0.01, -1.39, 0.05], ["O", 0.86, 0.69, 0.87], ["O", 0.72, -0.68, -2.61], ["O", -1.82, 1.49, 1.59], ["O", 2.69, -0.84, -0.66], ["O", -0.72, -0.77, 2.71], ["Nb", -1.08, -0.15, -2.83], ["O", -2.82, -0.91, 0.72], ["Nb", -1.83, 2.46, 0.04], ["O", 0.02, 3.07, -0.07], ["Nb", 1.08, -0.17, 2.88], ["Nb", 1.82, -2.5, 0.05], ["Nb", -1.88, -2.49, 0.03], ["Nb", 1.8, 2.66, 0.44], ["O", -2.12, -1.58, -2.01]], "+4": [["O", -0.82, 0.65, -0.88], ["O", 0.87, 0.67, 0.86], ["O", -0.01, -1.4, 0.05], ["O", 0.72, -0.7, -2.6], ["O", -1.81, 1.49, 1.59], ["O", 2.69, -0.84, -0.66], ["O", -0.75, -0.79, 2.72], ["Nb", -1.08, -0.17, -2.85], ["Nb", -1.83, 2.45, 0.04], ["O", -2.82, -0.92, 0.72], ["Nb", 1.07, -0.19, 2.86], ["O", 0.02, 3.08, -0.06], ["Nb", 1.82, -2.5, 0.06], ["Nb", -1.88, -2.5, 0.04], ["Nb", 1.8, 2.64, 0.45], ["O", -2.11, -1.59, -2.0]]}}}, "notes": {"on all the methods": ["Charges from +5 to −3 were calculated, in a supercell of 70 atoms whose images lie 9.7 Å apart. There, at one mean-value k-point, away from Γ, VASP relaxed 309 defect structures with PBEsol, and then, with r²SCAN, the best at each charge that the defect held. A relaxation stops, often at its first step in the second functional, once it is predicted to gain under 4 meV more in the first or 8 meV in the second (16 after its first step), and that gain is counted. One that runs out of steps may have up to 50 meV left. The size correction (after Kumagai and Oba) uses a static permittivity of 17 to 58 by axis. Of the structures in PBEsol, 72 began from random distortions on the reported site, at charges of +5, +4, +3, +2, +1 and 0, and 28 of these came to no usable end. Where PBEsol left other forms near the best there, the lowest few were relaxed in r²SCAN too. Last, 17 in PBEsol began from the best structure of a nearby charge. That stage, with its finds carried to nearby charges, lowered the first supercell's own state by 0.72 eV at +5 and 1.07 eV at +4. Each of three sites of O had its own search through the charges. The numbers here are for the site O2, on which the defect costs least in PBEsol at a charge of −3.", "The levels on the other sites are only for information, and are from r²SCAN's energies in the first supercell, counted from HSE06's valence-band top. On O1 it costs 0.98 eV more in mid-gap, and has (+5/+2) unsettled at 3.54 eV; (+2/−2) unsettled at 3.92 eV. On O3 it costs 0.41 eV more in mid-gap, and has (+5/+4) not settled; (+4/+3) not settled; (+3/+2) not settled; (+2/+1) not settled; (+1/−2) not settled. So a lower state on another site may have been missed.", "Only the nearest neighbours are listed, so longer bonds may be left out.", "An element's sites are numbered in the order in which the structure lists them.", "Every value leaves out spin–orbit coupling, which in r²SCAN hardly changes the host's gap.", "The host was relaxed with its symmetry kept. On a coarser k-mesh that both codes took, VASP's gap with the supercell's PAW files differs from our DFT code's in HSE06 by −0.085 eV (−2.1%), and in DD-RSH-CAM by −0.088 eV (−1.8%). The conduction-band bottom is set by our DFT code's gap, so depths below it from VASP's cells would change by as much against VASP's own.", "DD-RSH-CAM's share of exact exchange comes from the electronic permittivity in r²SCAN, and wasn't made self-consistent. Fitted to the screening in the random-phase approximation on r²SCAN's bands, its inverse range is 1.41 Å⁻¹.", "The search can still miss a lower structure. In 91 settled defects of a random sample, twelve further random starting structures at each charge that they held lowered the least energy at some Fermi level by over 0.1 eV in 11, in r²SCAN's first supercell. The median of those falls was 0.4 eV (17% of the gap), and the largest 1.9 eV. Counting unstable charges too, 27 of 424 states fell by over 0.1 eV. This record's values include no such further random structures.", "To scale any error here, 0.1 eV is 2.5% of this crystal's gap in HSE06. The tests and other runs of ours that the methods' notes cite mostly used earlier builds of the programs."], "on r²SCAN": ["Aligned by the mean electrostatic potential, HSE06's valence-band top lies 0.70 eV below r²SCAN's, and its conduction-band bottom 0.35 eV above r²SCAN's, whose gap is 3.01 eV with the supercell's settings. Unless it is said below, a deep level stays put while those edges move, so its depth changes by that edge's shift.", "With r²SCAN, VASP also relaxed the states that are stable or nearly so in a larger supercell, of 168 atoms whose images lie 12.8 Å apart, and corrected them likewise. That changed their energies by +0.53 eV at +5 and +0.43 eV at +4. The results include those changes, while the structures and the relaxation that follows a capture are the first cell's. Any other charge takes the change of the nearest one that was repeated. Counting from the valence-band top, the first cell alone gave (+5/+4) at 3.34 eV; (+4/+3) not settled; (+3/+2) not settled; (+2/+1) not settled; (+1/0) not settled. A still larger cell might move (+5/+4) and the formation energy by up to as much again, either way.", "The level (+4/+3) isn't given: a further electron may well be held like the one before it, but this method can't show how deeply. It isn't known whether the defect can turn negative.", "At a charge of +4, with one unpaired electron and 44% of the atoms' spin on one Nb, it has 3 O at 1.37 to 1.40 Å, where O had 2 Nb at 1.80 to 2.07 Å (of which 2 Nb are now 3.06 to 3.23 Å away), and lies 1.8 Å off the site, and one O atom has moved 2.6 Å towards the defect's site. At a charge of +5, it has 3 O at 1.35 to 1.41 Å, where O had 2 Nb at 1.80 to 2.07 Å (of which 2 Nb are now 3.08 to 3.24 Å away), and lies 1.8 Å off the site, and one O atom has moved 2.6 Å towards the defect's site.", "At a charge of +4 the defect can capture a hole from the valence-band top, which frees 3.24 eV. The atoms then move, by 0.9 amu^½ Å in mass-weighted distance, and give 0.55 eV to phonons, so the emission peaks at 2.68 eV. Of that relaxation, 0.39 eV is the correction for the cell's size, mostly for the ions' polarisation beyond it. The motion and its forces are only those within the cell. By the forces that set off that motion, the phonons' mean energy is 88 meV, and so the Huang–Rhys factor is 6.3. That makes the band 0.52 eV wide at half its height in the cold, and 0.54 eV at 300 K. The two states' parabolas cross 3.2 eV up, which is the classical barrier to capture without light. Any error in HSE06's gap passes into these energies. Stiff modes rule the phonons' mean energy, so the Huang–Rhys factor is a lower bound. The hole is taken from its band's edge, though by this method it first traps itself in this crystal, by 0.42 eV, which would lower the zero-phonon line by as much. In our tests of an earlier version of this method in GaN, emission peaks were 0.15 to 0.9 eV too low, or 4 to 26% of its gap.", "At a charge of +5 the correction for the cell's size is 0.8 eV. It takes the charge as a point, and hasn't been tested here at so high a charge, so what rests on that state is less sure than usual.", "These further numbers aren't settled. By r²SCAN's own states, at +5, +4, +3, +2, +1, 0, −1, −2 and −3, the metastable (+2/+1) lies 0.52 eV below the conduction-band bottom, the metastable (+3/+2) lies 0.20 eV below the conduction-band bottom, (+4/+1) lies 0.02 eV below the conduction-band bottom, (+1/0) lies 0.04 eV inside the conduction band and (+4/+3) lies 0.64 eV inside the conduction band.", "Whether a charge more negative than +3 is stable isn't known, since that turns on an energy that this method can't give.", "These numbers aren't settled, and are only for information. With the Fermi level at the valence-band top, the formation energy came out at −6.89 eV or less at a charge of +3, −2.99 eV or less at +2, 1.01 eV or less at +1, 5.05 eV or less at 0, 10.07 eV at −1, 15.47 eV at −2 and 18.98 eV at −3. A bound isn't a run's energy, but that of the next charge with a weakly bound carrier added.", "O₂ is taken as no richer than at 1000 K and 1 bar, and all else is at 0 K. With the Fermi level less than 2.79 eV above the valence-band top its energy is below zero, so it would form until it had pushed the Fermi level back.", "In such a compound of Nb, HSE06's gap may be too wide as well as too narrow, and the levels' depths err with it. The edges' error also passes into the formation energies of charged states, and of those with a shallow or localised carrier.", "The chemical potentials rest on energies at 0 K in r²SCAN, by our DFT code, of the elements, the host and any competing phases, each relaxed within its symmetry and searched for lower magnetic states in small cells. Those phases were picked from lists of known and predicted crystals by earlier calculations and learned potentials' estimates, so one may have been missed. Unmeasured cells that seem to be only the host with a little of the guest weren't counted.", "Between the charges +5 and +4 this B's Bader charge changes by only 0.01 e, so the carriers that make that difference probably lie mostly on the host's atoms."], "on HSE06": ["Our DFT code then relaxed the perfect cell and ten of the defect's structures in HSE06, on the same lattice. The perfect cell's atoms moved by up to 0.11 Å, which gained 1.05 eV, and the defect's structures were given the same moves beforehand. The valence-band top and the gap of 4.08 eV are HSE06's by our DFT code for the crystal's own cell, whose atoms were relaxed likewise, but on a k-mesh and with its symmetry kept. That widened the gap by 0.02 eV.", "At each structure's end our DFT code searched for a lower electronic state, with the net spin free. The atoms were held in that search, so it can miss a state that is lower only once they have moved. At a charge of −1 the state that counts is that search's, with opposed moments and no net spin, and lies 0.16 eV below the state with no net spin from which the search began, which is part of its gain on relaxing.", "With r²SCAN, VASP also relaxed the states that are stable or nearly so in a larger supercell, of 168 atoms whose images lie 12.8 Å apart, and corrected them likewise. That changed their energies by +0.53 eV at +5 and +0.43 eV at +4. HSE06 wasn't run in that cell, and its energies at those charges are given the same changes. A still larger cell might move a level by up to as much again, either way. Any other charge takes the change of the nearest one that was repeated.", "As the Fermi level rises through the gap, the defect's charge seems to go from +5 to +4, then +3, then +2, then +1, then 0. (+5/+4) lies 3.26 eV above the valence-band top and 0.82 eV below the conduction-band bottom. (+4/+3) isn't settled: at a charge of +3, a further electron may well be held like the one before it, but this method can't show by how much. (+3/+2) isn't settled: at a charge of +3, a further electron may well be held like the one before it, but this method can't show by how much. (+2/+1) isn't settled: at a charge of +2, a further electron may well be held like the one before it, but this method can't show by how much. (+1/0) isn't settled: at a charge of +1, a further electron may well be held like the one before it, but this method can't show by how much. It isn't known whether the defect can turn negative.", "Counting from the valence-band top, the study from r²SCAN's energies, in HSE06's gap of 4.06 eV on r²SCAN's structure, has (+5/+4) at 3.24 eV; (+4/+3) not settled; (+3/+2) not settled; (+2/+1) not settled; (+1/0) not settled. Not all of that study's levels are settled.", "At a charge of +4, with one unpaired electron and 73% of the atoms' spin on one Nb, it has 3 O at 1.36 to 1.42 Å, where O had 2 Nb at 1.76 to 2.07 Å (of which 2 Nb are now 3.06 to 3.23 Å away), and lies 1.9 Å off the site, and one O atom has moved 2.5 Å towards the defect's site. At a charge of +5, it has 3 O at 1.37 to 1.42 Å, where O had 2 Nb at 1.76 to 2.07 Å (of which 2 Nb are now 3.08 to 3.24 Å away), and lies 1.9 Å off the site, and one O atom has moved 2.6 Å towards the defect's site.", "At a charge of +3 it can rearrange, but the best such structure that was found misses being stable by 0.77 eV where it comes nearest: it has 2 O at 1.36 to 1.40 Å, where O had 2 Nb at 1.76 to 2.07 Å (of which 2 Nb are now 2.22 to 2.85 Å away), and lies 1.7 Å off the site.", "The defect's own relaxation in HSE06 gained 0.49 eV at +5, 0.65 eV at +4, 0.09 eV at +3, 0.23 eV at +2, 0.24 eV at +1, 0.22 eV at 0, 0.52 eV at −1, 0.26 eV at −2 and 0.57 eV at −3.", "At a charge of +4 the defect can capture a hole from the valence-band top, which frees 3.26 eV. The atoms then move, by 1.6 amu^½ Å in mass-weighted distance, and give 0.96 eV to phonons, so the emission peaks at 2.30 eV. Of that relaxation, 0.42 eV is the correction for the cell's size, mostly for the ions' polarisation beyond it. The motion and its forces are only those within the cell. By the forces that set off that motion, the phonons' mean energy is 93 meV, and so the Huang–Rhys factor is 10. That makes the band 0.70 eV wide at half its height in the cold, and 0.72 eV at 300 K. The two states' parabolas cross 1.4 eV up, which is the classical barrier to capture without light. Any error in HSE06's gap passes into these energies. Stiff modes rule the phonons' mean energy, so the Huang–Rhys factor is a lower bound. This hybrid's light, as it's calculated here, wasn't checked against measurement.", "At a charge of +5 the correction for the cell's size is 0.9 eV. It takes the charge as a point, and hasn't been tested here at so high a charge, so what rests on that state is less sure than usual.", "These further numbers aren't settled. By HSE06's own states, at +5, +4, +3, +2, +1, 0, −1, −2 and −3, the metastable (+2/+1) lies 0.48 eV below the conduction-band bottom, the metastable (+3/+2) lies 0.21 eV below the conduction-band bottom, (+4/+1) lies 0.06 eV below the conduction-band bottom, (+4/+3) lies 0.52 eV inside the conduction band and (+1/0) lies 0.62 eV inside the conduction band.", "In such a compound of Nb, HSE06's gap may be too wide as well as too narrow, and the levels' depths err with it."], "on DD-RSH-CAM": ["Our DFT code then relaxed the perfect cell and ten of the defect's structures in DD-RSH-CAM, on the same lattice. The perfect cell's atoms moved by up to 0.15 Å, which gained 1.88 eV, and the defect's structures were given the same moves beforehand. The valence-band top and the gap of 4.82 eV are DD-RSH-CAM's by our DFT code for the crystal's own cell, whose atoms were relaxed likewise, but on a k-mesh and with its symmetry kept. That hardly changed the gap. DD-RSH-CAM's share of exact exchange falls from 100% at short range to 18% at long range, which is the inverse of the crystal's electronic permittivity, and is half way between at 0.3 Å. Where a band edge is made of d levels whose shell isn't full, DD-RSH-CAM's gap can be far too wide: by 1 to 3 eV in the monoxides from MnO to NiO (Liu et al., 2020, J. Phys.: Condens. Matter 32, 015502). In our tests it is 0.7 eV too wide in TiO₂, whose shell is empty, and in LiCoO₂, whose cobalt has no moment, it is 6.5 eV where HSE06 gives 4.2.", "At each structure's end our DFT code searched for a lower electronic state, with the net spin free. The atoms were held in that search, so it can miss a state that is lower only once they have moved. At a charge of −1 the state that counts is that search's, with opposed moments and no net spin, and lies 0.28 eV below the state with no net spin from which the search began, which is part of its gain on relaxing.", "With r²SCAN, VASP also relaxed the states that are stable or nearly so in a larger supercell, of 168 atoms whose images lie 12.8 Å apart, and corrected them likewise. That changed their energies by +0.53 eV at +5 and +0.43 eV at +4. DD-RSH-CAM wasn't run in that cell, and its energies at those charges are given the same changes. A still larger cell might move a level by up to as much again, either way. Any other charge takes the change of the nearest one that was repeated.", "As the Fermi level rises through the gap, the defect's charge seems to go from +5 to +4, then +1, then 0. (+5/+4) lies 3.71 eV above the valence-band top and 1.11 eV below the conduction-band bottom. (+4/+1) isn't settled: at a charge of +3, a further electron may well be held like the one before it, but this method can't show by how much. The charge of +1 may not be stable at all, since the state at a charge of +2 may lie lower. (+1/0) isn't settled: at a charge of 0, a further electron may well be held like the one before it, but this method can't show by how much. It isn't known whether the defect can turn negative.", "Counting from the valence-band top, the study from r²SCAN's energies, in HSE06's gap of 4.1 eV, has (+5/+4) at 3.24 eV; (+4/+3) not settled; (+3/+2) not settled; (+2/+1) not settled; (+1/0) not settled. That puts (+5/+4) 0.82 eV below HSE06's conduction-band bottom. Not all of that study's levels are settled.", "At a charge of +1, with two unpaired electrons and 77% of the atoms' spin on two Nb, it has 2 O at 1.39 Å, where O had 2 Nb at 1.75 to 2.07 Å (of which 2 Nb are now 2.46 to 2.75 Å away), and lies 1.3 Å off the site, and one O atom has moved 0.7 Å towards the defect's site. At a charge of +4, with one unpaired electron and 75% of the atoms' spin on one Nb, it has 3 O at 1.35 to 1.41 Å, where O had 2 Nb at 1.75 to 2.07 Å (of which 2 Nb are now 3.05 to 3.24 Å away), and lies 2.0 Å off the site, and one O atom has moved 2.5 Å towards the defect's site. At a charge of +5, it has 3 O at 1.36 to 1.42 Å, where O had 2 Nb at 1.75 to 2.07 Å (of which 2 Nb are now 3.08 to 3.24 Å away), and lies 1.9 Å off the site, and one O atom has moved 2.6 Å towards the defect's site.", "At a charge of −1 it can rearrange, but the best such structure that was found misses being stable by 0.46 eV where it comes nearest: it has 1 O at 1.33 Å, where O had 2 Nb at 1.75 to 2.07 Å (of which 2 Nb are now 2.37 to 2.48 Å away), and lies 1.3 Å off the site.", "The defect's own relaxation in DD-RSH-CAM gained 0.99 eV at +5, 1.21 eV at +4, 0.17 eV at +3, 0.44 eV at +2, 0.46 eV at +1, 0.43 eV at 0, 0.86 eV at −1, 0.30 eV at −2 and 0.64 eV at −3.", "At a charge of +4 the defect can capture a hole from the valence-band top, which frees 3.71 eV. The atoms then move, by 1.7 amu^½ Å in mass-weighted distance, and give 1.09 eV to phonons, so the emission peaks at 2.62 eV. Of that relaxation, 0.46 eV is the correction for the cell's size, mostly for the ions' polarisation beyond it. The motion and its forces are only those within the cell. By the forces that set off that motion, the phonons' mean energy is 96 meV, and so the Huang–Rhys factor is 11. That makes the band 0.76 eV wide at half its height in the cold, and 0.78 eV at 300 K. The two states' parabolas cross 1.6 eV up, which is the classical barrier to capture without light. Any error in DD-RSH-CAM's gap passes into these energies. Stiff modes rule the phonons' mean energy, so the Huang–Rhys factor is a lower bound. This hybrid's light, as it's calculated here, wasn't checked against measurement.", "At a charge of +5 the correction for the cell's size is 0.9 eV. It takes the charge as a point, and hasn't been tested here at so high a charge, so what rests on that state is less sure than usual.", "These further numbers aren't settled. By DD-RSH-CAM's own states, at +5, +4, +3, +2, +1, 0, −1, −2 and −3, the metastable (+3/+2) lies 0.49 eV below the conduction-band bottom, (+4/+1) lies 0.29 eV below the conduction-band bottom, (+4/+3) lies 0.41 eV inside the conduction band and (+1/0) lies 0.79 eV inside the conduction band.", "At a charge of +4 it has moved so far that it is really an interstitial beside a vacancy."]}, "run_times": ["HSE06 single point, with a search for lower states, in our DFT code, 2 runs (70 atoms): 362 to 700 s each on 8 vCPUs (Intel Xeon).", "HSE06 relaxation, with a search for lower states, in our DFT code, 12 runs (70 atoms): 254 to 4,264 s each on 8 vCPUs (AMD EPYC, Intel Xeon).", "HSE06 band edges of the host in our DFT code (14 atoms): 23 s on 16 vCPUs (AMD EPYC).", "HSE06 relaxation of the host's own cell in our DFT code (14 atoms): 71 s on 8 vCPUs (AMD EPYC).", "HSE06 band edges of the host in our DFT code (14 atoms): 105 s on 8 vCPUs (Intel Xeon).", "DD-RSH-CAM single point, with a search for lower states, in our DFT code, 2 runs (70 atoms): 198 to 759 s each on 8 vCPUs (AMD EPYC, Intel Xeon).", "DD-RSH-CAM relaxation, with a search for lower states, in our DFT code, 12 runs (70 atoms): 980 to 9,075 s each on 8 vCPUs (AMD EPYC, Intel Xeon).", "DD-RSH-CAM band edges of the host in our DFT code (14 atoms): 26 s on 16 vCPUs (AMD EPYC).", "DD-RSH-CAM relaxation of the host's own cell in our DFT code (14 atoms): 243 s on 8 vCPUs (Intel Xeon).", "DD-RSH-CAM band edges of the host in our DFT code (14 atoms): 176 s on 8 vCPUs (Intel Xeon).", "HSE06 single point of a reference in our DFT code, 2 runs (2 to 12 atoms): 10 to 20 s each on 8 vCPUs (AMD EPYC).", "r²SCAN single point, with a search for lower states, in our DFT code, 3 runs (70 atoms): 82 to 119 s each on 8 vCPUs (AMD EPYC, Intel Xeon).", "r²SCAN single point of a reference in our DFT code, 2 runs (2 to 12 atoms): 4 to 9 s each on 8 vCPUs (AMD EPYC).", "G₀W₀ of the host in our DFT code (14 atoms): 17 s on 16 vCPUs (AMD EPYC).", "G₀W₀ of a doped supercell in our DFT code (70 atoms): 107 s on 16 vCPUs (Intel Xeon)."]}